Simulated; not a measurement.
{"formula": "RbCd2F5", "space_group": "Immm", "property": "orbital make-up of the electronic states", "method": {"name": "r²SCAN, with Löwdin's projections of the states", "program": "our DFT code", "known_error": "In our tests on 61 crystals, our DFT code and VASP agreed within 0.05 eV on a centre and 1 point on a share nine times in ten, but another choice of orbitals often changes a share by 10 to 60% of itself, and typically moves a centre by 0.1 eV, or by 0.3 for an early metal's d and 0.7 for a metal's p."}, "notes": ["Our DFT code projects the states on free atoms' orbitals, made orthogonal by Löwdin's method, and our own script averages over energy, so counts and shares are approximate.", "A shell's centre is the mean energy of the middle 80% of its filled states, over all its element's atoms, and its marks are the means around their 10% and 90% points. Its count includes its share of the bonds, so a formally empty shell has one too.", "What a shell has below the lowest energy that is counted, as in the 2s bands of N, O and F, is left out, so its count can be short.", "In our tests against measurement (in arXiv:1505.05245 and arXiv:2007.11150), r²SCAN put the d states of Zn and Cd 1.6 to 3.2 eV too high.", "Energies are from the valence-band top, and states are counted down to −12 eV, or −17 for Rb 4p and Cd 4d. A shell may have gaps between its marks, so its centre is a mean and needn't be a level. Weight in a distant band can pull a mark far out, and the centre too.", "The shares of the highest filled and the lowest empty state are means over any states that are degenerate with them. Those within 0.3 eV can differ, since a flatter band nearby can outweigh that state.", "These states are calculated without spin–orbit coupling, which would split Rb 4p.", "The remaining notes are on the crystal's structure and ground state.", "The gap of a halide in r²SCAN is typically 25 to 35% too narrow, by our tests."], "caution": "Some of these results are doubtful; see the notes after them.", "structure": {"cell": {"a": 3.532, "b": 5.727, "c": 11.94}, "sites": [["Rb", "2a", 0, 0, 0], ["Cd", "4j", 0.5, 0, 0.3164], ["F", "2d", 0.5, 0, 0.5], ["F", "8l", 0, 0.256, 0.3373]], "relaxed_in": "r²SCAN", "starting_structure": "a calculated one from the Alexandria database"}, "values": {"filled_shells": {"Rb 4p": {"electrons_per_atom": 6.0, "centre_eV": -7.43, "lower_mark_eV": -7.8, "upper_mark_eV": -6.9}, "Cd 4d": {"electrons_per_atom": 10.0, "centre_eV": -4.8, "lower_mark_eV": -5.4, "upper_mark_eV": -2.5}, "F 2p": {"electrons_per_atom": 5.8, "centre_eV": -1.49, "lower_mark_eV": -3.9, "upper_mark_eV": -0.3}}, "shares_within_0.3_eV_of_the_valence_band_top_percent": {"F 2p": 87, "Cd 4d": 12, "the rest": 1}, "shares_within_0.3_eV_of_the_conduction_band_bottom_percent": {"F 2p": 7, "the rest": 93}, "shares_of_the_highest_filled_state_percent": {"F 2p": 81, "Cd 4d": 18, "the rest": 1}, "shares_of_the_lowest_empty_state_percent": {"F 2p": 5, "the rest": 95}}, "ground_state": {"method": "r²SCAN", "program": "our DFT code", "energy_above_hull_meV_per_atom": 29, "magnetic_order": "none"}, "notes_on_the_results": {"notes": ["The highest energy at which Rb 4p holds most of the states is −6.93 eV, and the next band begins 1.25 eV above that.", "The rest of the states lies in shells that aren't named, such as most elements' outer s, or in no orbital, as between the atoms. At the conduction-band bottom it is so large that the named shells are a poor description. Most metals' empty p shells aren't projected on, so their neighbours' counts and shares take in part of that weight."]}, "run_times": {"this_property": ["Our DFT code, r²SCAN single point with density of states (8 atoms, 8×8×8 k-mesh, 16×16×16 k-mesh for the density of states): 18 s on 16 vCPUs (AMD EPYC)."]}}